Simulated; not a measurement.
{"formula": "YbSnTeO6", "space_group": "P312", "property": "electric field gradients and quadrupole couplings", "method": {"name": "r²SCAN", "program": "dft", "known_error": "In our tests on 74 crystals, none a known magnet or with a U, 83 quadrupole couplings lay typically 10% from the measured ones, but small ones can be far off, and in four salts with nearly degenerate d orbitals Fe's Mössbauer splittings were mostly 1.6 to 3 times too large."}, "notes": ["The gradients are for atoms at rest. Vzz is the tensor's principal value of largest size. A coupling is the size of eQVzz/h, for the isotope's tabulated quadrupole moment Q (Stone, IAEA, INDC(NDS)-0833, 2021).", "Spin–orbit coupling is left out, which can move the gradients at and beside Yb, Sn and Te. In our tests it moved some heavy elements' by next to nothing, and Bi's in Bi₂Se₃ by over half.", "The gradients are those of the magnetic state, whose order, uneven filling of the orbitals or slight distortion can give a site a gradient or an asymmetry that the structure's symmetry forbids. Where it makes a site's atoms differ, the largest is given. An NQR line leaves out the hyperfine field of that order, which would split it.", "The remaining notes are on the crystal's structure and ground state.", "r²SCAN binds trivalent Yb too weakly, by about 0.6 eV for each Yb atom beyond its usual error, and divalent YbCl₂ by 0.4, in our tests against measurement. It also puts Yb's filled 4f levels too high, which narrows the gap of a compound of divalent Yb or closes it.", "r²SCAN can give a metal moments that are too large, or that the real one lacks, and can choose the wrong order."], "caution": "Some of these results are doubtful; see the notes after them.", "values": {"sites": {"Yb": {"Vzz_1e21_V_per_m2": null}, "Sn": {"Vzz_1e21_V_per_m2": 6.39, "asymmetry": 0.0}, "Te": {"Vzz_1e21_V_per_m2": 3.33, "asymmetry": 0.0}, "O": {"Vzz_1e21_V_per_m2": 9.82, "asymmetry": 0.92, "Vzz_axis": "at 18° to its shortest bond (to Te)", "isotope": "17O", "quadrupole_coupling_size_MHz": 6.08, "highest_NQR_line_MHz": 1.63}}}, "structure": {"cell": {"a": 5.334, "c": 4.913}, "sites": [["Yb", "1a", 0, 0, 0], ["Sn", "1d", "1/3", "2/3", 0.5], ["Te", "1f", "2/3", "1/3", 0.5], ["O", "6l", 0.3688, 0.0139, 0.7224]], "relaxed_in": "r²SCAN", "starting_structure": "a calculated one from the Alexandria database"}, "ground_state": {"method": "r²SCAN", "program": "dft", "energy_above_hull_meV_per_atom": 116, "magnetic_order": "antiferromagnetic", "kind_of_order_is_decided_in_this_method": false}, "notes_on_the_results": {"notes": ["In 10²¹ V/m², Vzz comes out as −1.9 (asymmetry 0.09) at Yb. That isn't given as a value, since the f shell may be partly filled, and this calculation can't be relied on for which of its orbitals are filled.", "At Sn and Te, a coarser mesh of k-points may change the gradient by up to a quarter, or by 0.04 × 10²¹ V/m² where it is small.", "Where the asymmetry is near 1, Vzz's sign and axis say little.", "The remaining notes are on the crystal's structure and ground state.", "The magnetic order is undecided, since the lowest states are too close to rank with confidence.", "With an open 4f shell on Yb, the crystal may really have a gap: in our tests r²SCAN left none in NaYbS₂, to which HSE06 gave 2.2 eV.", "Spin–orbit coupling takes the ground state's density of states at the Fermi level from 0.45 to 0.55 per eV per atom.", "Spin–orbit coupling takes the ground state's largest spin moment from 0.35 to 0.23 μB."]}, "run_times": {"this_property": ["r²SCAN single point with electric field gradients, 2 runs (18 atoms, spin-polarised): 2.4 min (792 k-points) and 3.7 min (360 k-points) on 16 vCPUs.", "r²SCAN single point (18 atoms, 500 k-points, spin-polarised): 6.2 min on 16 vCPUs (Intel Xeon).", "Together these used 3.3 vCPU-hours."]}}